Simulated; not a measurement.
{"formula": "C16H15N3O", "space_group": "P-1", "property": "relaxed structure and formation energy", "method": {"name": "r²SCAN+rVV10", "program": "dft", "known_error": "On molecular and organic crystals with hydrogen in our tests, none with a Hubbard U, it put 14 formation energies 0.1 eV per atom below their measured enthalpies, and made volumes 5% too small, on average. Its competing phases and elements may have used any of our builds. Put on one zero, their energies agreed within 0.13 meV per atom in nine of ten, but about one magnetic run in fifty ended in another state."}, "notes": ["The hull is built from a list of measured and predicted phases of these elements, in the same method. Most of those were relaxed by a learned potential and then loosely by DFT, which in a few left the potential's cell as it was.", "The formation energy leaves out zero-point energy, which matters with so much hydrogen, and in our tests those of compounds rich in N–H bonds lay 0.06 to 0.19 eV per atom below their measured enthalpies.", "The cohesive energy is relative to free atoms, and not to free molecules.", "An organic compound can lie far above the hull and still keep, since its bonds change only over high barriers.", "The groups are judged by their atoms' distances, and leave out bonds to metals.", "A label such as C1 counts that element's sites, in the structure's order.", "The formation energy is relative to graphite, H₂ molecules, O₂ molecules and N₂ molecules.", "Our list of phases has no other structure of this formula, so none was compared.", "In a crystal of molecules, the gap in r²SCAN+rVV10 was typically 35 to 45% narrower than by G₀W₀ in our tests."], "values": {"formation_energy_eV_per_atom": -0.085, "energy_above_hull_meV_per_atom": 170, "cohesive_energy_eV_per_atom": 5.1, "band_gap_eV": 2.72, "gap_is_direct": false, "least_direct_gap_eV": 2.74, "density_g_per_cm3": 1.36, "volume_Å3_per_atom": 9.28, "magnetic_order": "none", "covalent_groups_of_non_metals_per_formula_unit": {"C16H15N3O": 1}, "dimensions_of_bonding": 0, "is_polar": false, "nearest_neighbours_Å": {"H–N": 1.01, "C–H": 1.08, "C–O": 1.25, "C–N": 1.34, "C–C": 1.38}, "neighbours": {"C1, C5, C6, C8, C9, C10, C11 and C15": "1 H at 1.08 to 1.09 Å and 2 C at 1.38 to 1.42 Å (C–C–C 107 to 121°)", "C2": "1 O at 1.25 Å, 1 N at 1.34 Å and 1 C at 1.48 Å", "C3 and C12": "1 H at 1.08 Å, 1 N at 1.37 Å and 1 C at 1.38 Å (N–C–C 108°)", "C4 and C13": "3 C at 1.39 to 1.52 Å", "C7 and C16": "1 N at 1.36 to 1.37 Å and 2 C at 1.38 to 1.50 Å", "C14": "1 H at 1.10 Å and 3 C (2 at 1.50 and 1 at 1.52 Å)", "H1 and H5": "1 N at 1.01 Å", "H2, H3, H6, H7, H8, H9, H11, H12, H13, H14 and H15": "1 C at 1.08 to 1.10 Å", "H4 and H10": "1 N at 1.02 Å, facing 1 O at 1.81 to 1.87 Å (N–H···O 163 to 166°)", "O": "1 C at 1.25 Å", "N1": "2 H at 1.01 Å (117° apart) and 1 C at 1.34 Å", "N2 and N3": "1 H at 1.02 Å and 2 C at 1.36 to 1.37 Å (C–N–C 110°)"}, "lowest_mixture_of_other_formulas": [{"formula": "C", "share_of_atoms": 0.429}, {"formula": "NH3", "space_group": "P2_13", "share_of_atoms": 0.229, "formation_energy_eV_per_atom": -0.365, "structure_is_from": "the Materials Project"}, {"formula": "NH3·H2O", "space_group": "Pbca", "share_of_atoms": 0.2, "formation_energy_eV_per_atom": -0.675}, {"formula": "CH4", "space_group": "I-43m", "share_of_atoms": 0.143, "formation_energy_eV_per_atom": -0.258, "structure_is_from": "the Materials Project"}], "energy_above_that_mixture_meV_per_atom": 170}, "structure": {"cell": {"a": 8.2, "b": 9.401, "c": 9.551, "alpha": 80.41, "beta": 66.36, "gamma": 74.91}, "sites": [["C", "2i", 0.0022, 0.1478, 0.3615], ["C", "2i", 0.0168, 0.2639, 0.7953], ["C", "2i", 0.0465, 0.7085, 0.692], ["C", "2i", 0.159, 0.1322, 0.8047], ["C", "2i", 0.1803, 0.0883, 0.9445], ["C", "2i", 0.1953, 0.1126, 0.3136], ["C", "2i", 0.2581, 0.2365, 0.2328], ["C", "2i", 0.2682, 0.0487, 0.6788], ["C", "2i", 0.3071, 0.9614, 0.9577], ["C", "2i", 0.3738, 0.4637, 0.3457], ["C", "2i", 0.3922, 0.9213, 0.6933], ["C", "2i", 0.3868, 0.4313, 0.7947], ["C", "2i", 0.4132, 0.8763, 0.8328], ["C", "2i", 0.4482, 0.2626, 0.1536], ["C", "2i", 0.4634, 0.5767, 0.3405], ["C", "2i", 0.4716, 0.3919, 0.2119], ["H", "2i", 0.0079, 0.2067, 0.5979], ["H", "2i", 0.09, 0.9239, 0.5745], ["H", "2i", 0.0947, 0.1523, 0.0428], ["H", "2i", 0.1101, 0.448, 0.1798], ["H", "2i", 0.1443, 0.6356, 0.3234], ["H", "2i", 0.1776, 0.6397, 0.6834], ["H", "2i", 0.2574, 0.0832, 0.5682], ["H", "2i", 0.2802, 0.0077, 0.3311], ["H", "2i", 0.2543, 0.4353, 0.4376], ["H", "2i", 0.278, 0.5829, 0.9669], ["H", "2i", 0.2817, 0.3682, 0.843], ["H", "2i", 0.3227, 0.9277, 0.0668], ["H", "2i", 0.4239, 0.6533, 0.4267], ["H", "2i", 0.4731, 0.8547, 0.5961], ["H", "2i", 0.4744, 0.2882, 0.0309], ["O", "2i", 0.0506, 0.6441, 0.1055], ["N", "2i", 0.0373, 0.7189, 0.3226], ["N", "2i", 0.1093, 0.3434, 0.2306], ["N", "2i", 0.3841, 0.5432, 0.8711]], "relaxed_in": "r²SCAN+rVV10", "before_relaxation": {"source": "a measured one from the Crystallography Open Database", "space_group": "P-1", "cell": {"a": 8.313, "b": 9.578, "c": 9.802, "alpha": 80.06, "beta": 65.6, "gamma": 74.13}, "sites": [["C", "2i", 0.0089, 0.1493, 0.359], ["C", "2i", 0.0153, 0.2647, 0.7938], ["C", "2i", 0.0388, 0.7109, 0.6941], ["C", "2i", 0.158, 0.1332, 0.8026], ["C", "2i", 0.1808, 0.0923, 0.9379], ["C", "2i", 0.2001, 0.1139, 0.3123], ["C", "2i", 0.2626, 0.234, 0.2331], ["C", "2i", 0.2636, 0.0481, 0.6815], ["C", "2i", 0.3065, 0.9664, 0.9512], ["C", "2i", 0.3753, 0.456, 0.3433], ["C", "2i", 0.3867, 0.922, 0.6959], ["C", "2i", 0.3908, 0.439, 0.7933], ["C", "2i", 0.4094, 0.8796, 0.8314], ["C", "2i", 0.4522, 0.2586, 0.1549], ["C", "2i", 0.4615, 0.5671, 0.3389], ["C", "2i", 0.4725, 0.3869, 0.2127], ["H", "2i", 0.0068, 0.2137, 0.6172], ["H", "2i", 0.0693, 0.9114, 0.5847], ["H", "2i", 0.1119, 0.1492, 0.0194], ["H", "2i", 0.1186, 0.4253, 0.1862], ["H", "2i", 0.1216, 0.6466, 0.3268], ["H", "2i", 0.156, 0.6591, 0.6807], ["H", "2i", 0.2516, 0.0762, 0.5898], ["H", "2i", 0.2705, 0.0252, 0.3318], ["H", "2i", 0.2718, 0.4342, 0.4208], ["H", "2i", 0.3039, 0.5735, 0.9556], ["H", "2i", 0.3087, 0.3792, 0.826], ["H", "2i", 0.3218, 0.9401, 0.0417], ["H", "2i", 0.4242, 0.6319, 0.4125], ["H", "2i", 0.4549, 0.8649, 0.6145], ["H", "2i", 0.4752, 0.2813, 0.048], ["O", "2i", 0.0496, 0.643, 0.1124], ["N", "2i", 0.0396, 0.7211, 0.3185], ["N", "2i", 0.1148, 0.3397, 0.2299], ["N", "2i", 0.3851, 0.5487, 0.8691]]}}, "measured": ["Measured at 173 K: a = 8.313 Å, b = 9.578 Å, c = 9.802 Å, α = 80.06°, β = 65.60° and γ = 74.13° (Baudron et al., CrystEngComm, 2009; COD 7200933). The relaxed volume is 4.8% smaller. In the measured cell, the relaxed fractional coordinates put every atom but H within 0.11 Å of its measured place, and every H within 0.27 Å. A measured place of H is often rough, above all where it was found with X-rays, which hardly see H and put it too near the atom that it is bonded to."], "notes_on_the_results": {"notes": ["DFT reaches this structure both by itself and after a learned potential has taken the relaxation's first steps. No distortion of lower symmetry was looked for, except any that an order of spins or orbitals brings, so the crystal may be unstable against one.", "The strongest bonds, judged by their lengths, form separate C₁₆H₁₅ON₃ groups, and the shortest contact between those is H–O at 1.81 Å. Between atoms other than H it is O–N at 2.80 Å.", "No moments survive from a start with parallel spins.", "The band gap is indirect, from the zone-boundary point k = (0.5, 0, 0) to the zone-boundary point k = (0.5, 0.5, 0). The least direct gap lies at the zone-boundary point k = (0.5, 0.5, 0). Here k is in the reciprocal axes of the conventional cell."]}, "run_times": {"relaxation_and_ground_state": ["The learned potential PET-MAD, first guess at the structure, which DFT may not use (70 atoms): 48 s on 4 vCPUs (Intel Xeon).", "r²SCAN+rVV10 single point, 2 runs (70 atoms, 18 k-points, spin-polarised): 13 to 22 s each on 16 vCPUs (AMD EPYC).", "r²SCAN+rVV10 relaxation, 3 runs (70 atoms): from 26 s (75 k-points, 2 steps) to 47 s (18 k-points, 14 steps) on 16 vCPUs, summing to 1.9 min.", "r²SCAN+rVV10 single point with band energies, 3 runs (70 atoms, 18 k-points): from 16 s (bands at 30 k-points) to 33 s (bands at 70 k-points) on 16 vCPUs, summing to 66 s.", "Together these used 60 vCPU-minutes."]}}